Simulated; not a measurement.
{"formula": "Al2CS", "space_group": "I-42d", "property": "point defect", "of": {"defect": "F on S's site"}, "method": {"name": "r²SCAN supercell at one k-point, searched from several starting structures in PBEsol, corrected for its size, and set against HSE06's band edges", "program": "VASP 6.6.1, with our DFT code for the band edges and the permittivity, and pydefect 0.10.1 for the correction", "known_error": "Twenty donors' levels were 0.15 eV from measured ones on average, but the seven deeper than 0.1 eV were 0.4 off and the worst 1.4; formation energies were 0.5 eV off for Schottky and Frenkel pairs, nearly all in halides, and a like calculation of neutral oxygen vacancies was 0.8 eV off."}, "notes": ["Charges from +1 to −1 were calculated, in a supercell of 64 atoms whose images lie 10.0 Å apart. There, at one mean-value k-point, away from Γ, VASP relaxed eleven defect structures with PBEsol, and then, with r²SCAN, the best at each charge that the defect held. A relaxation stops, often at its first step in the second functional, once it is predicted to gain under 4 meV more in the first or 8 meV in the second, and that gain is counted. One that runs out of steps may have up to 50 meV left. The size correction (after Kumagai and Oba) uses a static permittivity of 8.9 to 10.4 by axis.", "Aligned by the mean electrostatic potential, HSE06's valence-band top lies 0.47 eV below r²SCAN's, and its conduction-band bottom 0.01 eV below r²SCAN's, whose gap is 2.07 eV with the supercell's settings. Unless it is said below, a deep level stays put while those edges move, so its depth changes by that edge's shift.", "The remaining notes are on the crystal's structure and ground state.", "The gap in r²SCAN is typically 20 to 30% too narrow, by our tests."], "caution": "Some of these results are doubtful; see the notes after them.", "structure": {"cell": {"a": 5.015, "c": 9.68}, "sites": [["Al", "8d", 0.1762, 0.25, 0.125], ["C", "4a", 0, 0, 0], ["S", "4b", 0, 0, 0.5]], "relaxed_in": "r²SCAN", "starting_structure": "a calculated one from the Open Quantum Materials Database"}, "values": {"host_band_gap_eV": 2.52, "stable_charges": [1, 0], "transition_levels": [{"charges": "+1/0", "above_valence_band_eV": 2.48, "below_conduction_band_eV": 0.05, "kind": "shallow donor"}], "formation_energy_with_fermi_level_at_valence_band_top_eV": {"+1": -0.3, "0": 2.18, "-1": 5.16}, "formation_energy_with_fermi_level_in_mid_gap_eV": 0.96, "growth_for_these_energies": {"favours_the_defect": "most", "chemical_potentials_from_elements_at_0_K_eV": {"F": -5.16, "S": -2.36}, "in_equilibrium_with": ["elemental Al", "solid Al₄C₃ from the Materials Project", "solid AlF₃ from the Materials Project"]}}, "ground_state": {"method": "r²SCAN", "program": "our DFT code", "energy_above_hull_meV_per_atom": 0, "magnetic_order": "none"}, "notes_on_the_results": {"notes": ["The level (+1/0) is shallow: no deeper state of its electron was found by a search that began in PBEsol, and a hydrogen-like model with a calculated band mass of 0.33 free-electron masses binds it by roughly 0.046 eV. No negative state was found to be stable in the gap (though the crossing (+1/−1) lies only 0.21 eV inside the conduction band).", "At a charge of +1, it has 2 Al at 1.96 Å, where S had 4 Al at 2.38 Å (of which 2 Al are now 3.01 to 3.05 Å away), and lies 0.6 Å off the site.", "At a charge of −1 it or the atoms near it can rearrange, but the best such structure that was found misses being stable by 0.46 eV where it comes nearest: it has 2 Al at 1.86 Å, where S had 4 Al at 2.38 Å (of which 2 Al are now 2.97 to 3.05 Å away), and lies 1.1 Å off the site.", "At a charge of −1 the extra electrons spread widely from each of the search's usual starting structures that settled in PBEsol, whose conduction band lies too low. So three distorted starting structures were relaxed again at a k-point where that band lies 0.71 eV higher. The lowest structure that kept those electrons localised was relaxed in r²SCAN at the usual k-point, and kept them there too.", "F₂ is taken as no richer than at 1000 K and 1 bar, and all else is at 0 K. With the Fermi level less than 0.30 eV above the valence-band top its energy is below zero, so it would form until it had pushed the Fermi level back.", "Only the nearest neighbours are listed, so longer bonds may be left out. HSE06 often makes so wide a gap too narrow, by a few tenths of an eV or, in the widest, by over 2 eV, so levels may lie further from one edge or both than is given, and one just inside the true gap may be missed. The edges' error also passes into the formation energies of charged states, and of those with a shallow or localised carrier."]}, "run_times": {"this_property": ["Our DFT code, r²SCAN single point (8 atoms, 75 k-points): 3 s on 4 vCPUs (AMD EPYC 9R45).", "Our DFT code, HSE06 single point with band energies (8 atoms, 75 k-points, bands at 2 k-points): 16 s on 16 vCPUs (Intel Xeon).", "Our DFT code, r²SCAN single point with band energies (8 atoms, 147 k-points, bands at 4 k-points): 3 s on 4 vCPUs (AMD EPYC 9R45).", "Our DFT code, r²SCAN DFPT Γ-point phonons, permittivity and Born charges with their ground state (8 atoms, 128 k-points, further k-points of its own for the field's response): 12 s on 16 vCPUs (Intel Xeon).", "pydefect, finite-size charge corrections, 10 runs: 2 to 3 s each on 4 vCPUs (AMD EPYC), summing to 28 s.", "Its runs, timed or not, include those on the perfect crystal, and any on an element, but not those behind its hull of competing phases."]}}